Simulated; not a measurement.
{"formula": "Sr3GeTe4", "space_group": "Pmn2_1", "property": "band gap", "method": {"name": "HSE06, without phonons or spin–orbit coupling, but for the values that name the coupling", "program": "dft", "known_error": "In our tests on 150 semiconductors to which it gave 1 to 4 eV, HSE06 missed the measured gap by 0.3 eV on average, and was up to about 1 eV too narrow in ionic ones."}, "notes": ["HSE06's band edges were sought on its k-mesh, at points where the ground state's bands lie at or near their edges, and where its own levels pointed to a narrower gap. So a place that symmetry doesn't fix is usually taken from those bands, and is only rough.", "The change that spin–orbit coupling makes to the gap is from HSE06 made self-consistent with it.", "In our tests on 16 gaps under 4 eV, HSE06 with the coupling was 0.2 eV narrower than measured on average, and it can be 1 eV narrower in an ionic crystal.", "Coordinates of k are in the reciprocal axes of the conventional cell."], "values": {"band_gap_eV": 2.2, "gap_type": "indirect", "valence_top_at": "near k = (0.33, 0, 0)", "conduction_bottom_at": "zone-boundary point k = (0, 0.5, 0.5)", "least_direct_gap_eV": 2.33, "least_direct_gap_at": "zone-boundary point k = (0, 0.5, 0.5)", "band_gap_with_spin_orbit_eV": 1.99, "least_direct_gap_with_spin_orbit_eV": 2.29}, "structure": {"cell": {"a": 13.083, "b": 6.605, "c": 6.606}, "sites": [["Sr", "2a", 0, 0.2464, 0], ["Sr", "4b", 0.25, 0.2482, 0.4972], ["Ge", "2a", 0, 0.7878, 0.5395], ["Te", "2a", 0, 0.2075, 0.5031], ["Te", "2a", 0, 0.7496, 0.9589], ["Te", "4b", 0.2405, 0.7488, 0.498]], "relaxed_in": "r²SCAN+rVV10", "starting_structure": "a calculated one from the Alexandria database"}, "ground_state": {"method": "r²SCAN+rVV10", "program": "dft", "energy_above_hull_meV_per_atom": 57, "band_gap_eV": 1.84, "band_gap_with_spin_orbit_eV": 1.64, "magnetic_order": "none"}, "run_times": {"this_property": ["HSE06 single point with band energies (16 atoms, 18 k-points, bands at 7 k-points): 36 s on 32 vCPUs (AMD EPYC).", "HSE06 single point with band energies (16 atoms, 8 k-points, bands at 2 k-points): 28 s on 16 vCPUs (AMD EPYC).", "HSE06+SOC single point with band energies (16 atoms, 8 k-points, bands at 2 k-points): 1.7 min on 32 vCPUs (AMD EPYC).", "Together these used 82 vCPU-minutes."]}}